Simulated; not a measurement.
{"formula": "Rh4Ga3Ge", "space_group": "P4/mmm", "property": "relaxed structure and formation energy", "method": {"name": "r²SCAN", "program": "dft", "known_error": "On alloys and other crystals with few anions or none in our tests, it missed measured formation enthalpies by 0.05 eV per atom and volumes by 1.5% on average. Its competing phases and elements may have used any of our builds. Put on one zero, their energies agreed within 0.13 meV per atom in nine of ten, but about one magnetic run in fifty ended in another state."}, "notes": ["A learned potential took the relaxation's first steps, and DFT finished it. No distortion of lower symmetry was looked for, except any that an order of spins or orbitals brings, so the crystal may be unstable against one.", "The hull is built from a list of measured and predicted phases of these elements, in the same method. Most of those were relaxed by a learned potential and then loosely by DFT, which in a few left the potential's cell as it was.", "In our tests the cohesive energies of 22 transition metals missed by 0.4 eV per atom on average, and a compound carries its elements' errors in proportion.", "The states at the Fermi level are averaged over about 0.1 eV.", "A label such as Ga1 counts that element's sites, in the structure's order.", "The formation energy is relative to fcc Rh, α-Ga and diamond Ge.", "Our list of phases has no other structure of this formula, so none was compared."], "structure": {"cell": {"a": 4.138, "c": 6.404}, "sites": [["Rh", "4i", 0, 0.5, 0.2528], ["Ga", "1a", 0, 0, 0], ["Ga", "1b", 0, 0, 0.5], ["Ga", "1c", 0.5, 0.5, 0], ["Ge", "1d", 0.5, 0.5, 0.5]], "relaxed_in": "r²SCAN", "before_relaxation": {"source": "a calculated one from the Alexandria database", "space_group": "P4/mmm", "cell": {"a": 4.348, "c": 6.005}, "sites": [["Rh", "4i", 0, 0.5, 0.2519], ["Ga", "1a", 0, 0, 0], ["Ga", "1b", 0, 0, 0.5], ["Ga", "1c", 0.5, 0.5, 0], ["Ge", "1d", 0.5, 0.5, 0.5]]}}, "values": {"formation_energy_eV_per_atom": -0.608, "energy_above_hull_meV_per_atom": 77, "cohesive_energy_eV_per_atom": 4.88, "band_gap_eV": 0.0, "states_at_fermi_level_per_eV_per_atom": 0.35, "unenhanced_sommerfeld_coefficient_mJ_per_K2_per_mol_of_atoms": 0.82, "density_g_per_cm3": 10.5, "volume_Å3_per_atom": 13.71, "magnetic_order": "none", "dimensions_of_bonding": 3, "is_polar": false, "nearest_neighbours_Å": {"Rh–Ga": 2.61, "Rh–Ge": 2.61}, "neighbours": {"Rh": "6 Ga (2 at 2.61 and 4 at 2.63 Å), 2 Ge at 2.61 Å and 4 Rh at 2.93 Å", "Ga1": "8 Rh at 2.63 Å and 4 Ga at 2.93 Å", "Ga2": "8 Rh at 2.61 Å and 4 Ge at 2.93 Å", "Ga3": "8 Rh at 2.63 Å and 4 Ga at 2.93 Å", "Ge": "8 Rh at 2.61 Å and 4 Ga at 2.93 Å"}, "lowest_mixture_of_other_formulas": [{"formula": "RhGa", "space_group": "Pm-3m", "share_of_atoms": 0.75, "formation_energy_eV_per_atom": -0.727, "structure_is_from": "the Materials Project"}, {"formula": "RhGe", "space_group": "Pnma", "share_of_atoms": 0.25, "formation_energy_eV_per_atom": -0.558, "structure_is_from": "the Materials Project"}], "energy_above_that_mixture_meV_per_atom": 77}, "notes_on_the_results": {"notes": ["No lower state came from starting with parallel spins."]}, "run_times": {"relaxation_and_ground_state": ["The learned potential PET-MAD, first guess at the structure, which DFT may not use (8 atoms): 11 s on 4 vCPUs (AMD EPYC).", "r²SCAN single point, 5 runs (8 atoms): from 7 s (294 k-points, light settings) to 13 s (810 k-points) on 4 vCPUs, summing to 53 s.", "r²SCAN relaxation, 2 runs (8 atoms, 7 steps): 19 s (360 k-points) and 19 s (384 k-points) on 4 vCPUs (Intel Xeon).", "r²SCAN relaxation (8 atoms, 810 k-points, 5 steps): 9 s on 16 vCPUs (AMD EPYC).", "r²SCAN single point with band energies (8 atoms, 384 k-points, bands at 193 k-points): 17 s on 4 vCPUs (Intel Xeon).", "Together these used 10 vCPU-minutes."]}}